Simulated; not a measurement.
{"formula": "Pd4PtSn", "space_group": "Cmmm", "property": "plasma frequency and Fermi velocity", "method": {"name": "r²SCAN", "program": "The DFT code and BoltzTraP2 26.3.1", "known_error": "In our tests on 28 metals, its plasma frequencies missed the measured ones by 13% in the median and were mostly too high, most of all in the magnets Fe and FeSn, at 1.7 and 2.6 times the measured."}, "notes": ["BoltzTraP2 interpolated the bands from 2508 irreducible k-points. The sums over the Fermi surface are at 300 K, without spin–orbit coupling. The plasma frequency is Drude's, unscreened. All electrons are taken to have one mean free path λ, which isn't calculated. Correlations that make electrons heavier are left out."], "structure": {"cell": {"a": 4.062, "b": 11.422, "c": 4.062}, "sites": [["Pd", "4i", 0, 0.3328, 0], ["Pd", "4j", 0, 0.1661, 0.5], ["Pt", "2a", 0, 0, 0], ["Sn", "2c", 0.5, 0, 0.5]], "relaxed_in": "r²SCAN", "starting_structure": "a calculated one from the Alexandria database"}, "values": {"plasma_frequency_eV": 4.46, "rms_fermi_velocity_1e5_m_per_s": 4.69, "resistivity_times_mean_free_path_1e-16_ohm_m2": 12.5, "lowest_plasma_frequency_eV": 3.26, "highest_plasma_frequency_eV": 5.24, "resistivity_times_mean_free_path_along_best_axis_1e-16_ohm_m2": 8.98, "resistivity_times_mean_free_path_along_worst_axis_1e-16_ohm_m2": 23.5}, "ground_state": {"method": "r²SCAN", "program": "dft", "energy_above_hull_meV_per_atom": 33, "magnetic_order": "none"}, "notes_on_the_results": {"notes": ["The plasma frequency is 5.24 eV along a, 4.64 along b and 3.26 along c, with a root mean square of 4.46. On their own k-mesh, these sums have 0.54 states per eV and atom at the Fermi level.", "The resistivity times λ is 8.98 × 10⁻¹⁶ Ω m² along a, 11.7 along b and 23.5 along c, with a harmonic mean of 12.5."]}, "run_times": {"this_property": ["r²SCAN single point with band energies, 4 runs (6 atoms, 480 k-points): from 19 s (bands at 149 k-points) to 22 s (bands at 320 k-points) on 4 vCPUs (AMD EPYC), summing to 83 s.", "r²SCAN single point with band energies, 4 runs (6 atoms, 480 k-points): from 8 s (bands at 369 k-points) to 16 s (bands at 1,254 k-points) on 16 vCPUs (AMD EPYC), summing to 49 s.", "BoltzTraP2, band interpolation and Boltzmann transport, 4 runs (6 atoms, 6 bands): from 8 s (149 irreducible k-points) to 51 s (2,508 irreducible k-points) on 4 vCPUs (AMD EPYC), summing to 84 s.", "Together these used 24 vCPU-minutes."]}}